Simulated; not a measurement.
{"material": "amorphous Ta₅₆Mg₂₆Hf₁₁Zr₇ oxide", "family": "amorphous high-κ oxides", "design": {"base": "Ta", "second": "Mg", "second_percent": 26, "third": "Hf", "third_percent": 11, "fourth": "Zr", "fourth_percent": 7, "nitrogen": 0}, "nominal_atomic_percent": {"Hf": 3.64, "Mg": 8.61, "O": 66.89, "Ta": 18.54, "Zr": 2.32}, "method": "One cell of this glass, which learned potentials quenched from the melt and DFT then relaxed. One cell's values scatter about the glass's. Springs kept the hot anions from pairing. So fast a quench leaves more disorder than a real glass has, and the composition may really crystallise or unmix. VASP then calculated the cells in r²SCAN+rVV10 at one k-point, without spin. A cell counts as relaxed if no force is over 0.15 eV/Å. A learned potential proposes how the ions follow a strain or a field, and directions in which it slides are pinned. That can leave one cell's modulus a fifth too high. The moduli are Voigt's averages, an upper bound. Neighbours are counted within 1.32 times the cation's usual distance to its three nearest anions, and their means are over the cations. The mean bond length averages each kind of bond's median. The formation energy is from the elements' crystals and molecules, whose runs had their own cutoff and k-meshes, with no correction. The electrons' responses are plain r²SCAN's. The spectrum is of independent electrons on a finer mesh, with the empty bands raised by HSE06's shift. Tauc's line is fitted where α is 30,000 to 200,000 per cm, and no gap is given where it ends well below the cells' lowest transitions. The index is at 633 nm, from ε∞ in a finite field, with that spectrum's dispersion.", "check_against_measurements": {"summary": "Against measurements on dense films and bulk glasses of oxides and oxynitrides, this method's mean error, and its root-mean-square error in a change, were: density 1% low and 5% (45 cases); Young's modulus 18% low and 21% (29 cases); index 1% high and 3% (34 cases); dielectric constant κ 3% low and 37% (76 cases); Tauc gap 13% low and 23% (31 cases, and 1 with no value). Over amorphous materials of all sorts, they were 1% high and 2% for 50 bond lengths, and 1% high and 13% for 53 coordination numbers. No formation energy or thermal conductivity was compared.", "properties": {"density": {"bar": "met", "least_change_taken_as_resolved": "12%"}, "Young's modulus": {"bar": "missed, with an error in a change of 21% (23% among films), against a bar of 11% and 64% for predicting no change", "least_change_taken_as_resolved": "26%"}, "refractive index": {"bar": "missed, with an error in a change of 4.1% among films, against a bar of 3.5% and 19% for predicting no change", "least_change_taken_as_resolved": "7%"}, "dielectric constant κ": {"bar": "missed, with an error in a change of 37% (45% among films), against a bar of 15% and 90% for predicting no change", "least_change_taken_as_resolved": "57%"}, "Tauc gap": {"bar": "missed, with an error in a change of 23%, against a bar of 9% and 39% for predicting no change", "least_change_taken_as_resolved": "26%"}, "mean bond length": {"bar": "missed, with an error in a change of 2.7% among films, against a bar of 2% and 22% for predicting no change", "least_change_taken_as_resolved": "4%"}, "mean coordination number": {"bar": "missed, with an error in a change of 13% (15% among films), against a bar of 10% and 69% for predicting no change", "least_change_taken_as_resolved": "17%"}}}, "atoms_in_the_cell": {"Hf": 3, "Mg": 8, "O": 65, "Ta": 18, "Zr": 3}, "density_g_per_cm3": 7.074, "youngs_modulus_gpa": 93.329, "mean_coordination": 5.625, "mean_bond_length_angstrom": 2.001, "formation_energy_ev_per_atom": -3.157, "bulk_modulus_gpa": 76.994, "shear_modulus_gpa": 35.952, "failures": [], "structure_from_the_learned_potential": {"cubic_cell_side_angstrom": 10.811, "positions_angstrom": {"Hf": [[8.157, 2.168, 2.782], [7.084, 4.485, 5.199], [3.618, 2.886, 5.21]], "Mg": [[9.598, 7.004, 6.014], [8.735, 4.446, 8.479], [6.39, 9.553, 1.999], [3.871, 10.734, 6.363], [5.615, 8.258, 8.018], [1.126, 0.816, 6.991], [8.945, 9.233, 9.59], [0.801, 9.722, 0.752]], "O": [[5.329, 7.272, 6.355], [1.914, 9.593, 9.973], [3.345, 6.766, 4.763], [10.647, 2.636, 0.091], [7.761, 6.313, 5.681], [2.096, 9.708, 7.1], [6.095, 9.679, 5.155], [10.512, 8.595, 8.513], [7.677, 8.285, 2.83], [8.601, 8.008, 0.458], [9.653, 6.942, 3.901], [10.033, 9.552, 3.09], [5.067, 4.389, 5.861], [1.23, 4.546, 2.927], [1.595, 4.835, 0.474], [3.302, 8.782, 1.342], [5.983, 2.264, 9.112], [8.08, 1.704, 0.802], [7.856, 0.071, 9.363], [6.214, 5.826, 3.708], [7.04, 1.037, 6.68], [10.061, 10.507, 10.708], [6.313, 6.358, 0.846], [3.343, 9.497, 4.894], [0.331, 7.834, 0.984], [4.524, 4.176, 0.623], [3.603, 5.98, 2.058], [2.552, 4.456, 6.284], [2.793, 1.645, 6.435], [4.433, 5.583, 8.327], [3.304, 3.154, 9.182], [8.455, 8.809, 5.503], [2.389, 2.479, 0.937], [1.448, 6.825, 9.547], [10.764, 2.831, 6.348], [2.381, 2.497, 3.606], [10.017, 0.123, 6.848], [8.944, 4.046, 3.933], [4.775, 1.243, 5.008], [1.089, 1.329, 8.918], [6.869, 2.642, 4.343], [0.38, 5.556, 5.213], [7.283, 7.826, 8.992], [1.671, 8.034, 3.482], [9.056, 2.43, 8.73], [0.853, 4.153, 8.75], [7.098, 3.805, 1.944], [2.343, 7.141, 7.053], [10.197, 1.929, 2.719], [10.007, 5.577, 7.377], [5.331, 10.247, 7.84], [8.709, 0.837, 4.711], [3.998, 8.265, 9.16], [7.014, 4.979, 9.399], [0.177, 8.506, 5.693], [5.805, 9.791, 0.082], [7.994, 3.735, 6.758], [0.768, 0.264, 4.785], [4.079, 0.483, 9.986], [9.433, 5.74, 10.009], [1.635, 0.057, 1.985], [5.199, 8.289, 3.125], [9.941, 5.853, 1.759], [6.91, 0.462, 2.905], [4.364, 3.838, 3.147]], "Ta": [[5.71, 4.954, 2.088], [9.366, 1.402, 10.35], [3.859, 9.505, 10.502], [10.38, 5.168, 3.545], [3.972, 5.922, 6.565], [6.544, 0.634, 4.865], [5.979, 0.418, 9.283], [0.332, 6.135, 0.042], [1.024, 1.206, 3.199], [0.626, 4.465, 6.875], [1.582, 2.771, 9.888], [9.468, 7.955, 2.29], [7.625, 6.567, 10.3], [3.463, 7.634, 2.89], [9.824, 10.022, 5.156], [2.09, 8.287, 5.382], [2.783, 3.966, 1.963], [1.5, 8.463, 8.502]], "Zr": [[8.814, 1.858, 6.799], [5.031, 4.002, 9.499], [6.711, 7.781, 4.677]]}}, "structure_relaxed_by_dft": {"cubic_cell_side_angstrom": 10.755, "positions_angstrom": {"Hf": [[8.14, 2.19, 2.769], [7.091, 4.501, 5.157], [3.597, 2.754, 5.284]], "Mg": [[9.347, 7.151, 6.095], [8.659, 4.498, 8.476], [6.378, 9.454, 2.078], [3.864, 10.325, 5.879], [5.618, 8.22, 7.888], [1.326, 0.59, 7.287], [8.901, 9.209, 9.526], [0.852, 9.652, 0.463]], "O": [[5.193, 7.253, 6.276], [2.085, 9.741, 9.716], [3.231, 6.492, 4.79], [10.393, 2.839, 0.118], [7.601, 6.378, 5.788], [2.198, 9.341, 6.853], [5.788, 9.638, 5.011], [10.61, 8.57, 8.551], [7.642, 8.212, 2.842], [8.497, 8.012, 0.498], [9.452, 6.909, 3.965], [9.952, 9.51, 3.102], [5.106, 4.305, 5.881], [1.297, 4.444, 3.146], [1.622, 4.787, 0.634], [3.1, 8.66, 1.203], [5.787, 2.519, 8.54], [7.936, 1.727, 0.796], [7.68, 0.07, 9.315], [6.198, 5.83, 3.75], [7.171, 0.978, 6.75], [9.983, 10.53, 10.592], [6.209, 6.292, 0.846], [3.0, 9.047, 4.439], [0.206, 7.841, 0.837], [4.493, 4.038, 0.741], [3.575, 5.924, 2.155], [2.581, 4.276, 6.346], [2.835, 1.352, 6.381], [4.359, 5.573, 8.327], [3.173, 3.215, 9.292], [8.28, 9.055, 5.421], [2.161, 2.406, 1.119], [1.667, 6.862, 9.718], [0.012, 3.2, 6.457], [2.504, 2.369, 3.622], [10.161, 0.265, 6.774], [9.017, 4.087, 4.031], [4.876, 1.223, 4.981], [0.972, 1.5, 8.999], [6.919, 2.6, 4.422], [0.547, 5.843, 5.304], [7.306, 7.844, 8.855], [1.358, 7.482, 3.386], [8.93, 2.414, 8.636], [0.741, 4.463, 8.978], [7.101, 3.851, 2.064], [2.111, 6.776, 7.091], [10.14, 1.922, 2.581], [9.9, 5.761, 7.4], [5.218, 10.126, 7.485], [8.754, 0.974, 4.708], [4.001, 8.213, 8.996], [6.947, 4.999, 9.388], [0.036, 8.464, 5.682], [5.718, 9.017, 0.352], [8.008, 3.808, 6.738], [0.755, 0.331, 4.525], [4.694, 0.383, 9.89], [9.316, 5.783, 10.034], [1.588, 10.669, 1.852], [5.092, 8.149, 3.081], [10.078, 5.844, 1.839], [6.982, 0.413, 2.954], [4.398, 3.818, 3.278]], "Ta": [[5.656, 4.97, 2.131], [9.25, 1.477, 10.291], [4.071, 9.401, 10.411], [10.433, 5.259, 3.666], [3.992, 5.776, 6.487], [6.623, 0.568, 4.884], [6.084, 0.666, 8.526], [0.355, 6.053, 0.022], [1.083, 1.242, 2.925], [0.725, 4.802, 7.046], [1.482, 2.921, 10.029], [9.463, 7.902, 2.297], [7.525, 6.639, 10.262], [3.3, 7.7, 2.814], [9.864, 10.086, 5.076], [1.816, 7.815, 5.29], [2.824, 3.934, 2.124], [1.673, 8.343, 8.485]], "Zr": [[8.999, 2.052, 6.623], [4.976, 4.068, 9.484], [6.624, 7.777, 4.629]]}}, "run_times": ["melt and quench on the learned potential PET-MAD-S 1.6 (with VASP's single points, to correct its pressure), 6 runs (96 to 99 atoms): 6,625 to 8,419 s each on 4 vCPUs (AMD EPYC).", "r²SCAN+rVV10 relaxation in VASP, 6 runs (96 to 99 atoms): 313 to 2,900 s each on 16 vCPUs (AMD EPYC, Intel Xeon).", "r²SCAN response to a field in VASP, 4 runs (96 to 99 atoms): 1,175 to 2,029 s each on 16 vCPUs (AMD EPYC).", "r²SCAN+rVV10 force constants in VASP, 4 runs (96 to 99 atoms): 598 to 716 s each on 16 vCPUs (AMD EPYC).", "r²SCAN+rVV10 elastic constants in VASP, 6 runs (96 to 99 atoms): 739 to 2,180 s each on 16 vCPUs (AMD EPYC, Intel Xeon).", "HSE06 levels in VASP, 4 runs (96 to 99 atoms): 167 to 270 s each on 16 vCPUs (AMD EPYC, Intel Xeon).", "r²SCAN optical spectrum in VASP, 4 runs (96 to 99 atoms): 530 to 951 s each on 16 vCPUs (AMD EPYC, Intel Xeon)."]}